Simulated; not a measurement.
{"formula": "Cu2InGaS4", "space_group": "I-4", "property": "point defect", "of": {"defect": "Mg on Ga's site"}, "method": {"name": "HSE06 supercell at one k-point, with the atoms held where r²SCAN left them after a search in PBEsol, and corrected for its size", "program": "VASP 6.6.1, with our DFT code for the band gap and the permittivities, and pydefect 0.10.1 for the correction", "known_error": "Only two deep acceptors' levels were checked, which were 0.06 and 0.13 eV deeper than measured."}, "notes": ["Charges from +1 to −1 were calculated, in a supercell of 48 atoms whose images lie 10.1 Å apart. There, at one mean-value k-point, away from Γ, VASP relaxed six defect structures with PBEsol, and then, with r²SCAN, the best at each charge that the defect held. A relaxation stops, often at its first step in the second functional, once it is predicted to gain under 4 meV more in the first or 8 meV in the second, and that gain is counted. One that runs out of steps may have up to 50 meV left. The size correction (after Kumagai and Oba) uses a static permittivity of 10.3 to 10.9 by axis.", "Only the nearest neighbours are listed, so longer bonds may be left out.", "The remaining notes are on the crystal's structure and ground state.", "r²SCAN puts Cu's and Ag's filled d levels too high, so such a compound's gap is typically 0.6 to 1.1 eV too narrow, and can close."], "caution": "Some of these results are doubtful; see the notes after them.", "values": {"host_band_gap_eV": 1.67, "stable_charges": [0, -1], "transition_levels": [{"charges": "0/-1", "above_valence_band_eV": null, "below_conduction_band_eV": null}]}, "structure": {"cell": {"a": 5.416, "c": 10.839}, "sites": [["Cu", "2a", 0, 0, 0], ["Cu", "2c", 0, 0.5, 0.25], ["In", "2b", 0, 0, 0.5], ["Ga", "2d", 0, 0.5, 0.75], ["S", "8g", 0.2342, 0.2363, 0.8685]], "relaxed_in": "r²SCAN", "starting_structure": "a calculated one from the Open Quantum Materials Database"}, "ground_state": {"method": "r²SCAN", "program": "our DFT code", "energy_above_hull_meV_per_atom": 4, "magnetic_order": "none"}, "notes_on_the_results": {"notes": ["VASP then ran HSE06 on two of the defect's structures and on the perfect cell, with the atoms held. Those are the states that were stable in r²SCAN or might become so, and the hybrid hasn't tested any other charge. The valence-band top is the perfect cell's highest level, moved by r²SCAN's step from its k-point to the true top, and the gap of 1.7 eV is HSE06's by our DFT code.", "A carrier that is widely spread in r²SCAN isn't shown to be localised in the hybrid. In so small a cell its exchange with itself and the size correction then make its level too deep, so that isn't settled. In our tests such acceptors came out 0.15 to 0.35 eV deeper than measured.", "As the Fermi level rises through the gap, the defect's charge goes from 0 to −1. (0/−1) isn't settled, and came out 0.16 eV above the valence-band top and 1.51 eV below the conduction-band bottom. No positive state was found to be stable in the gap.", "Counting from the valence-band top, the study from r²SCAN's energies, in the same gap, has (0/−1) shallow, about 0.079 eV from the valence-band top by a hydrogen-like model.", "At a charge of −1, it has 4 S at 2.40 Å, where Ga had 4 S at 2.30 Å. At a charge of 0, with one unpaired electron and 45% of the atoms' spin on four Cu and one S, it has 4 S at 2.41 Å, where Ga had 4 S at 2.30 Å."]}, "run_times": {"this_property": ["Our DFT code, r²SCAN single point (8 atoms, 75 k-points): 11 s on 4 vCPUs (AMD EPYC).", "Our DFT code, HSE06 single point (8 atoms, 5×5×5 k-mesh): 37 s on 16 vCPUs (AMD EPYC).", "Our DFT code, r²SCAN single point with band energies (8 atoms, 128 k-points, bands at 4 k-points): 14 s on 4 vCPUs (AMD EPYC).", "Our DFT code, r²SCAN DFPT Γ-point phonons, permittivity and Born charges with their ground state (8 atoms, 245 k-points, further k-points of its own for the field's response): 67 s on 16 vCPUs (AMD EPYC).", "pydefect, finite-size charge corrections, 6 runs: 3 to 4 s each on 4 vCPUs (AMD EPYC), summing to 19 s.", "Its runs, timed or not, include those on the perfect crystal, and the semilocal search for the defect's structures."]}}